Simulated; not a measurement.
{"formula": "Cs2TlCd2Cl7", "space_group": "I4/mmm", "property": "orbital make-up of the electronic states", "method": {"name": "r²SCAN+rVV10, with Löwdin's projections of the states", "program": "our DFT code", "known_error": "In our tests on 61 crystals, our DFT code and VASP agreed within 0.05 eV on a centre and 1 point on a share nine times in ten, but another choice of orbitals often changes a share by 10 to 60% of itself, and typically moves a centre by 0.1 eV, or by 0.3 for an early metal's d and 0.7 for a metal's p."}, "notes": ["Our DFT code projects the states on free atoms' orbitals, made orthogonal by Löwdin's method, and our own script averages over energy, so counts and shares are approximate.", "A shell's centre is the mean energy of the middle 80% of its filled states, over all its element's atoms, and its marks are the means around their 10% and 90% points. Its count includes its share of the bonds, so a formally empty shell has one too.", "In our tests against measurement (in arXiv:1505.05245 and arXiv:2007.11150), r²SCAN put the d states of Zn and Cd 1.6 to 3.2 eV too high.", "Energies are from the valence-band top, and states are counted down to −17 eV. A shell may have gaps between its marks, so its centre is a mean and needn't be a level. Weight in a distant band can pull a mark far out, and the centre too.", "The shares of the highest filled and the lowest empty state are means over any states that are degenerate with them. Those within 0.3 eV can differ, since a flatter band nearby can outweigh that state.", "The empty d shell of Cs isn't projected on, so the other atoms' shares take in part of that weight.", "These states are calculated without spin–orbit coupling, which would split Cs 5p and Tl 6p.", "The remaining notes are on the crystal's structure and ground state.", "Without spin–orbit coupling, the gap in r²SCAN+rVV10 of a halide of Tl or Pb is typically about 10% too narrow."], "caution": "Some of these results are doubtful; see the notes after them.", "structure": {"cell": {"a": 5.194, "c": 26.919}, "sites": [["Cs", "4e", 0, 0, 0.1799], ["Tl", "2a", 0, 0, 0], ["Cd", "4e", 0, 0, 0.4032], ["Cl", "2b", 0, 0, 0.5], ["Cl", "4e", 0, 0, 0.3076], ["Cl", "8g", 0, 0.5, 0.0903]], "relaxed_in": "r²SCAN+rVV10", "starting_structure": "a calculated one from the Alexandria database"}, "values": {"filled_shells": {"Cs 5p": {"electrons_per_atom": 6.0, "centre_eV": -6.17, "lower_mark_eV": -6.4, "upper_mark_eV": -6.0}, "Tl 6s": {"electrons_per_atom": 2.0, "centre_eV": -2.74, "lower_mark_eV": -3.6, "upper_mark_eV": -0.5}, "Tl 6p": {"electrons_per_atom": 0.6, "centre_eV": null, "lower_mark_eV": null, "upper_mark_eV": -1.0}, "Cd 4d": {"electrons_per_atom": 10.0, "centre_eV": -6.64, "lower_mark_eV": -7.0, "upper_mark_eV": -5.9}, "Cl 3p": {"electrons_per_atom": 5.7, "centre_eV": -1.22, "lower_mark_eV": -3.3, "upper_mark_eV": -0.4}}, "shares_within_0.3_eV_of_the_valence_band_top_percent": {"Cl 3p": 94, "Cd 4d": 5, "the rest": 1}, "shares_within_0.3_eV_of_the_conduction_band_bottom_percent": {"Cl 3p": 11, "the rest": 88}, "shares_of_the_highest_filled_state_percent": {"Cl 3p": 89, "Cd 4d": 10, "the rest": 1}, "shares_of_the_lowest_empty_state_percent": {"Cl 3p": 9, "Tl 6s": 1, "the rest": 90}}, "ground_state": {"method": "r²SCAN+rVV10", "program": "our DFT code", "energy_above_hull_meV_per_atom": 27, "magnetic_order": "none"}, "notes_on_the_results": {"notes": ["Part of Tl 6p lies far down, among the s bands, which pull its lower mark down to −13.9 eV, and can pull its centre too, which comes out at −4.22 eV, so neither is given as a value.", "The highest energy at which Cs 5p holds most of the states is −6.08 eV, and the next band begins 1.35 eV above that.", "The rest of the states lies in shells that aren't named, such as most elements' outer s, or in no orbital, as between the atoms. At the conduction-band bottom it is so large that the named shells are a poor description. Most metals' empty p shells aren't projected on, so their neighbours' counts and shares take in part of that weight."]}, "run_times": {"this_property": ["Our DFT code, r²SCAN+rVV10 single point with density of states (12 atoms, 5×5×5 k-mesh, 11×11×11 k-mesh for the density of states): 34 s on 16 vCPUs (Intel Xeon)."]}}